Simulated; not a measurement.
{"formula": "FeVSe2", "space_group": "P2_1/c", "property": "magnetic ground state among collinear orders", "method": {"name": "r²SCAN+rVV10", "program": "dft", "known_error": "On insulators without a U in our tests, it told rightly whether a magnet has a net moment or is an antiferromagnet in 124 of 135, missed measured ordered moments by 0.4 μB on average, and gave an order to 9 of 22 that really have none. Its competing phases and elements may have used any of our builds. Put on one zero, their energies agreed within 0.13 meV per atom in nine of ten, but about one magnetic run in fifty ended in another state."}, "notes": ["The moments are spins alone, and a site's is that within a sphere whose radius is about 0.4 of its atom's shortest bond.", "A label such as Se1 counts that element's sites, in the structure's order.", "r²SCAN's large moments can open a gap in a chalcogenide or pnictide of Fe, Co or Ni that is really a metal, as FeSe is, though a real gap may also be over twice as wide.", "r²SCAN puts the magnetic metals Cr, Fe and Co too low in energy beside many of their compounds, so this crystal's energy above the hull may be too high."], "caution": "Some of these results are doubtful; see the notes after them.", "values": {"magnetic_order": "antiferromagnetic", "kind_of_order_is_decided_in_this_method": false, "net_moment_μB_per_formula_unit": 0.0, "site_moments_μB": {"Fe": [2.93, -2.93], "V": [1.96, -1.96], "Se1": [0.11, -0.11], "Se2": [0.1, -0.1]}, "list_of_orders": [{"order": "the ground state's order (spins opposed in none of the Fe–Fe pairs at 2.33 Å, all of the Fe–V pairs at 2.68 Å, all at 2.70 Å and all of the Fe–Fe pairs at 5.74 Å)", "energy_meV_per_magnetic_atom": -0.8}, {"order": "Fe opposed to V (spins opposed in none of the Fe–Fe pairs at 2.33 Å, all of the Fe–V pairs at 2.68 Å, all at 2.70 Å and none of the Fe–Fe pairs at 5.74 Å)", "energy_meV_per_magnetic_atom": 0}, {"order": "spins opposed in none of the Fe–Fe pairs at 2.33 Å, 3/4 of the Fe–V pairs at 2.68 Å, 3/4 at 2.70 Å and none of the Fe–Fe pairs at 5.74 Å", "energy_meV_per_magnetic_atom": 80}, {"order": "spins opposed in all of the Fe–Fe pairs at 2.33 Å, none of the Fe–V pairs at 2.68 Å, all at 2.70 Å and none of the Fe–Fe pairs at 5.74 Å", "energy_meV_per_magnetic_atom": 290}]}, "structure": {"cell": {"a": 7.512, "b": 6.078, "c": 7.897, "beta": 118.32}, "sites": [["Fe", "4e", 0.132, 0.1272, 0.0662], ["V", "4e", 0.026, 0.5421, 0.819], ["Se", "4e", 0.2106, 0.733, 0.1443], ["Se", "4e", 0.3051, 0.2457, 0.3954]], "relaxed_in": "r²SCAN+rVV10", "starting_structure": "a guess, made by putting other elements into a known structure and scaling its cell"}, "ground_state": {"method": "r²SCAN+rVV10", "program": "dft", "energy_above_hull_meV_per_atom": 81}, "notes_on_the_results": {"notes": ["By their coarse meshes of k-points, the list's energies can be several meV off.", "The magnetic order is undecided, since the lowest states are too close to rank with confidence. One of them has a net moment of 1.0 μB per formula unit, and the values are for another. Spins are parallel out to 2.33 Å, and opposed in all of the Fe–V pairs at 2.68 Å and in all at 2.70 Å.", "This is the lowest state found from 57 collinear starts. The list's distances and energies, per Fe or V atom, are from rougher runs with fewer k-points, on the structure relaxed from parallel spins. With the two compared states relaxed and with the full k-points, this state lies 0.9 meV per Fe or V atom below the state that parallel spins led to. Some spins of a parallel start turned over by themselves, so there is no relaxed parallel state to compare with. The list leaves out further states, from +137 up."]}}